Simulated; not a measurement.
{"material": "Ir(001) on TiO₂-ended SrTiO₃(001) (cubic perovskite structure)", "family": "metal films on oxides and halides", "design": {"metal": "Ir(001)", "substrate": "SrTiO3(001):TiO2"}, "interface": "Ir(001) on TiO₂-ended SrTiO₃(001) (cubic perovskite structure)", "metal_structure": "fcc", "model": "A clean film on a clean face, at 0 K. It is strained to a common cell with at least six of its atoms to a layer, and never to a smaller one or a multiple of that, even where the two lattices match, so it usually meets the face at many different sites. The work of adhesion is the work to part them, or twice the metal's surface energy if that is less. The contact angle follows from it by the Young–Dupré equation.", "method": "r²SCAN+rVV10 with PAW at 450 eV, in the DFT code. The learned potential PET-MAD searched for the face's reconstruction and the film's placing, and DFT relaxed the lowest that it found, with the ceramic's lower half held and the film's outer layers rigid. There is no dipole correction. Each material's crystal and surface energy, and an insulator's band edges, were calculated once beforehand, and aren't among this design's timed runs.", "check_against_measurements": {"summary": "The work of adhesion was compared with published wetting, mostly read at second hand (Harding 1970, Ogino 1973, Li 1992, Gladkikh 2015, and others). Nearly all is of liquid drops, whose works were divided by 0.78, the median ratio of the liquids' measured tensions to the calculated surface energies. On 46 pairs, changes were 0.73 J/m² off, against 0.84 for predicting none, but changes of substrate alone were no better than predicting none, and Fe, Co and Ni on silica came out about 1 J/m² too low. So the least change is supported only for a change of metal. A single contact angle, fitted to all pairs, does better, at 0.60. Pairs that reacted in the laboratory were left out, though some are allowed here, such as Ti on MgO. The angle was not scored, and the height and the barrier are unchecked. Three pairs that were found later, on Y₂O₃ and BaTiO₃, were missed by 0.4 to 0.6 J/m², and leave those figures nearly as they are. Only 16 of the listed crystals were compared, so the rest are unchecked, as are films of Sb, Bi and compounds.", "properties": {"work of adhesion": {"bar": "missed, with an error in a change of 0.73 J/m² where at most 0.45 was allowed, and 73% of signs right where 80% were needed", "least_change_taken_as_resolved": "0.8 J/m²"}}, "failed": {"a work of adhesion's change between two substrates": "an error in a change of 0.68 J/m², against a bar of 0.45 and 0.60 for predicting no change"}}, "warnings": ["A barrier below about 1 eV may be no barrier at all, since r²SCAN's Fermi level stops near its own conduction edge, which lies up to 0.8 eV below HSE06's.", "There is no Hubbard U, and no spin unless the metal is a magnet, so electrons that pass to the oxide's cations are poorly described."], "caution": "Some of these results are doubtful; see the notes after them.", "work_of_adhesion_J_per_m2": 1.96, "work_to_part_J_per_m2": 1.96, "work_to_part_before_sides_relax_J_per_m2": 3.17, "work_to_part_by_PET_MAD_J_per_m2": 1.13, "given_back_as_sides_relax_J_per_m2": {"film": 0.23, "ceramic": 0.99}, "contact_angle_degrees": 117, "metal_surface_energy_J_per_m2": 3.55, "ceramic_surface_energy_mean_of_both_faces_J_per_m2": 1.43, "first_layer_above_highest_ceramic_atom_angstrom": 2.07, "first_layer_to_nearest_ceramic_atom": {"Ir–Sr": {"least_angstrom": 4.26, "mean_angstrom": 4.58, "film_atoms": 10, "film_atoms_near_the_least": 6, "near_means_within_angstrom": 0.35}, "Ir–O": {"least_angstrom": 2.05, "mean_angstrom": 2.49, "film_atoms": 10, "film_atoms_near_the_least": 6, "near_means_within_angstrom": 0.35}, "Ir–Ti": {"least_angstrom": 2.6, "mean_angstrom": 2.81, "film_atoms": 10, "film_atoms_near_the_least": 8, "near_means_within_angstrom": 0.35}}, "in_the_top_angstrom_of_a_cell_of_the_bare_face": "2 O and 1 Ti", "area_angstrom2": 75.9, "film_principal_strains": [0.0164, 0.0164], "angle_as_laid_between_film_shortest_in_plane_bond_and_face_shortest_repeat_degrees": 8.1, "k_mesh": [3, 3, 1], "electron_barrier_with_HSE06_edges_eV": 0.79, "ceramic_HSE06_gap_on_its_mesh_eV": 3.36, "barrier_range_over_the_middle_atoms_eV": 0.39, "barrier_definition": "The bulk's HSE06 conduction edge, lined up on the electrostatic potential at the slab's middle atoms, less the slab's r²SCAN+rVV10 Fermi level. The range is the span of those atoms' line-ups. That span is between single sites of a thin, relaxed slab, and isn't the mean's error. In 173 test designs the innermost atoms alone moved the mean by at most about 0.25 eV.", "bulk_HSE06_and_r2SCAN_edges_seconds_on_16_CPUs": 19, "structure_relaxed_by_PET_MAD": {"cell_angstrom": [[3.897, 7.794, 0.0], [-7.794, 3.897, 0.0], [0.0, 0.0, 28.748]], "elements": ["Sr", "Sr", "Sr", "Sr", "Sr", "O", "O", "O", "O", "O", "Ti", "Ti", "Ti", "Ti", "Ti", "O", "O", "O", "O", "O", "O", "O", "O", "O", "O", "Sr", "Sr", "Sr", "Sr", "Sr", "O", "O", "O", "O", "O", "Ti", "Ti", "Ti", "Ti", "Ti", "O", "O", "O", "O", "O", "O", "O", "O", "O", "O", "Sr", "Sr", "Sr", "Sr", "Sr", "O", "O", "O", "O", "O", "Ti", "Ti", "Ti", "Ti", "Ti", "O", "O", "O", "O", "O", "O", "O", "O", "O", "O", "Ir", "Ir", "Ir", "Ir", "Ir", "Ir", "Ir", "Ir", "Ir", "Ir", "Ir", "Ir", "Ir", "Ir", "Ir", "Ir", "Ir", "Ir", "Ir", "Ir", "Ir", "Ir", "Ir", "Ir", "Ir", "Ir", "Ir", "Ir", "Ir", "Ir", "Ir", "Ir", "Ir", "Ir", "Ir", "Ir", "Ir", "Ir", "Ir", "Ir"], "positions_angstrom": [[-3.896, 3.898, 5.688], [-3.896, 7.795, 5.688], [-7.793, 3.898, 5.688], [0.001, 3.898, 5.688], [0.001, 7.795, 5.688], [-1.949, 5.846, 5.5], [-1.949, 9.743, 5.5], [-5.846, 5.846, 5.5], [1.948, 5.846, 5.5], [-1.949, 1.948, 5.5], [-1.947, 5.846, 7.4], [-1.947, 9.743, 7.4], [-5.844, 5.846, 7.4], [1.95, 5.846, 7.4], [-1.947, 1.949, 7.4], [-3.897, 5.846, 7.446], [-3.897, 9.743, 7.446], [0.0, 1.949, 7.446], [0.0, 5.846, 7.446], [-3.897, 1.949, 7.446], [-1.947, 3.897, 7.447], [-1.947, 7.794, 7.447], [-5.844, 3.897, 7.447], [-5.844, 7.794, 7.447], [1.95, 7.794, 7.447], [-3.897, 3.897, 9.417], [-3.897, 7.794, 9.417], [0.0, 0.0, 9.417], [0.0, 3.897, 9.417], [0.0, 7.794, 9.417], [-1.949, 5.846, 9.417], [-1.949, 9.743, 9.417], [-5.846, 5.846, 9.417], [1.948, 5.846, 9.417], [-1.949, 1.948, 9.417], [-1.973, 5.874, 11.352], [-1.955, 9.748, 11.299], [-5.835, 5.829, 11.352], [1.963, 5.871, 11.353], [-1.977, 1.937, 11.352], [-3.896, 5.845, 11.304], [-3.873, 9.72, 11.326], [-0.012, 1.944, 11.433], [0.018, 5.849, 11.434], [-3.915, 1.967, 11.324], [-1.95, 3.91, 11.432], [-1.925, 7.813, 11.324], [-5.861, 3.875, 11.324], [1.956, 3.881, 11.436], [1.953, 7.794, 11.304], [-3.874, 3.877, 13.293], [-3.92, 7.822, 13.294], [-3.875, 11.718, 13.293], [-0.005, 3.901, 13.211], [-0.026, 7.775, 13.295], [-2.074, 6.077, 13.328], [-1.95, 9.742, 13.467], [-5.723, 5.608, 13.328], [2.183, 5.974, 13.327], [-2.181, 1.826, 13.327], [-1.884, 5.737, 15.238], [-1.952, 9.742, 15.373], [-5.915, 5.964, 15.231], [1.835, 5.785, 15.236], [-1.84, 2.02, 15.236], [-3.9, 5.844, 15.383], [-3.849, 9.191, 15.522], [-0.068, 2.011, 14.9], [0.067, 5.786, 14.898], [-3.953, 2.494, 15.518], [-1.89, 3.966, 14.901], [-1.408, 7.844, 15.519], [-6.404, 3.838, 15.523], [1.884, 3.832, 14.892], [1.941, 7.8, 15.385], [2.731, 13.21, 17.732], [2.369, 10.524, 17.733], [1.946, 7.786, 17.425], [5.418, 12.848, 17.732], [-0.001, 13.636, 17.422], [-0.301, 10.828, 17.491], [-0.861, 8.086, 17.49], [5.056, 10.16, 17.732], [-3.041, 11.386, 17.493], [0.294, 16.44, 17.493], [4.296, 14.468, 19.434], [3.892, 11.688, 19.52], [3.489, 8.906, 19.433], [3.158, 6.289, 19.394], [1.494, 14.85, 19.395], [1.11, 12.092, 19.434], [0.73, 9.292, 19.395], [-1.122, 15.18, 19.434], [-1.506, 12.421, 19.395], [-1.953, 9.739, 19.392], [2.723, 13.247, 21.331], [2.333, 10.519, 21.331], [1.943, 7.791, 21.331], [5.451, 12.857, 21.331], [-0.005, 13.637, 21.331], [-0.395, 10.909, 21.331], [-0.785, 8.181, 21.331], [5.061, 10.13, 21.331], [-3.123, 11.299, 21.331], [0.384, 16.365, 21.331], [4.281, 14.416, 23.248], [3.892, 11.688, 23.248], [3.502, 8.96, 23.248], [3.112, 6.232, 23.248], [1.554, 14.806, 23.248], [1.164, 12.078, 23.248], [0.774, 9.35, 23.248], [-1.174, 15.196, 23.248], [-1.564, 12.468, 23.248], [-1.954, 9.74, 23.248]]}, "structure_relaxed_by_DFT": {"cell_angstrom": [[3.897, 7.794, 0.0], [-7.794, 3.897, 0.0], [0.0, 0.0, 28.748]], "elements": ["Sr", "Sr", "Sr", "Sr", "Sr", "O", "O", "O", "O", "O", "Ti", "Ti", "Ti", "Ti", "Ti", "O", "O", "O", "O", "O", "O", "O", "O", "O", "O", "Sr", "Sr", "Sr", "Sr", "Sr", "O", "O", "O", "O", "O", "Ti", "Ti", "Ti", "Ti", "Ti", "O", "O", "O", "O", "O", "O", "O", "O", "O", "O", "Sr", "Sr", "Sr", "Sr", "Sr", "O", "O", "O", "O", "O", "Ti", "Ti", "Ti", "Ti", "Ti", "O", "O", "O", "O", "O", "O", "O", "O", "O", "O", "Ir", "Ir", "Ir", "Ir", "Ir", "Ir", "Ir", "Ir", "Ir", "Ir", "Ir", "Ir", "Ir", "Ir", "Ir", "Ir", "Ir", "Ir", "Ir", "Ir", "Ir", "Ir", "Ir", "Ir", "Ir", "Ir", "Ir", "Ir", "Ir", "Ir", "Ir", "Ir", "Ir", "Ir", "Ir", "Ir", "Ir", "Ir", "Ir", "Ir"], "positions_angstrom": [[-3.896, 3.898, 5.688], [-3.896, 7.795, 5.688], [-7.793, 3.898, 5.688], [0.001, 3.898, 5.688], [0.001, 7.795, 5.688], [-1.949, 5.846, 5.5], [-1.949, 9.743, 5.5], [-5.846, 5.846, 5.5], [1.948, 5.846, 5.5], [-1.949, 1.948, 5.5], [-1.947, 5.846, 7.4], [-1.947, 9.743, 7.4], [-5.844, 5.846, 7.4], [1.95, 5.846, 7.4], [-1.947, 1.949, 7.4], [-3.897, 5.846, 7.446], [-3.897, 9.743, 7.446], [0.0, 1.949, 7.446], [0.0, 5.846, 7.446], [-3.897, 1.949, 7.446], [-1.947, 3.897, 7.447], [-1.947, 7.794, 7.447], [-5.844, 3.897, 7.447], [-5.844, 7.794, 7.447], [1.95, 7.794, 7.447], [-3.897, 3.897, 9.417], [-3.897, 7.794, 9.417], [0.0, 0.0, 9.417], [0.0, 3.897, 9.417], [0.0, 7.794, 9.417], [-1.949, 5.846, 9.417], [-1.949, 9.743, 9.417], [-5.846, 5.846, 9.417], [1.948, 5.846, 9.417], [-1.949, 1.948, 9.417], [-1.967, 5.867, 11.353], [-1.948, 9.742, 11.3], [-5.827, 5.824, 11.352], [1.971, 5.864, 11.352], [-1.97, 1.93, 11.352], [-3.897, 5.846, 11.288], [-3.877, 9.718, 11.313], [-0.014, 1.945, 11.431], [0.013, 5.849, 11.432], [-3.918, 1.973, 11.313], [-1.952, 3.91, 11.431], [-1.924, 7.815, 11.313], [-5.87, 3.877, 11.313], [1.952, 3.884, 11.431], [1.948, 7.794, 11.288], [-3.872, 3.879, 13.29], [-3.923, 7.812, 13.29], [-3.879, 11.716, 13.29], [-0.0, 3.897, 13.203], [-0.018, 7.769, 13.29], [-2.095, 6.084, 13.308], [-1.949, 9.743, 13.428], [-5.7, 5.606, 13.308], [2.187, 5.992, 13.308], [-2.188, 1.802, 13.308], [-1.864, 5.744, 15.216], [-1.949, 9.743, 15.322], [-5.93, 5.948, 15.216], [1.847, 5.762, 15.217], [-1.847, 2.034, 15.216], [-3.898, 5.845, 15.395], [-3.846, 9.236, 15.478], [-0.064, 2.001, 14.85], [0.063, 5.793, 14.851], [-3.95, 2.454, 15.478], [-1.897, 3.96, 14.85], [-1.444, 7.845, 15.478], [-6.353, 3.845, 15.478], [1.896, 3.833, 14.851], [1.948, 7.794, 15.395], [2.724, 13.211, 17.696], [2.373, 10.519, 17.696], [1.947, 7.792, 17.442], [5.416, 12.86, 17.696], [-0.001, 13.638, 17.442], [-0.284, 10.817, 17.457], [-0.874, 8.074, 17.457], [5.066, 10.168, 17.696], [-3.026, 11.408, 17.456], [0.28, 16.459, 17.456], [4.292, 14.477, 19.384], [3.895, 11.69, 19.472], [3.497, 8.902, 19.384], [3.155, 6.274, 19.357], [1.516, 14.846, 19.358], [1.107, 12.087, 19.384], [0.738, 9.311, 19.358], [-1.112, 15.189, 19.384], [-1.521, 12.429, 19.358], [-1.951, 9.741, 19.368], [2.726, 13.248, 21.285], [2.336, 10.52, 21.285], [1.946, 7.792, 21.285], [5.454, 12.858, 21.285], [-0.002, 13.638, 21.285], [-0.392, 10.91, 21.285], [-0.782, 8.182, 21.285], [5.064, 10.13, 21.285], [-3.12, 11.3, 21.285], [0.387, 16.366, 21.285], [4.284, 14.417, 23.202], [3.895, 11.689, 23.202], [3.505, 8.961, 23.202], [3.115, 6.233, 23.202], [1.556, 14.807, 23.202], [1.167, 12.079, 23.202], [0.777, 9.351, 23.202], [-1.172, 15.197, 23.202], [-1.561, 12.469, 23.202], [-1.951, 9.741, 23.202]]}, "notes_on_the_results": {"warnings": ["The ceramic's top, from which the height is taken, is at its highest O, and 0.23 Å above the bare face's. Of the atoms in its outer 1 Å, 6 of 10 O have risen by 0.15 to 0.23 Å, 1 of 5 Ti has risen by 0.17 Å and 4 of 10 O have sunk by 0.39 Å. The rest have kept their heights within 0.1 Å."]}, "run_times": ["search of a film's placings with PET-MAD (115 atoms): 125 s on 16 vCPUs (AMD EPYC).", "r²SCAN+rVV10 relaxation of a slab, 5 runs (40 to 115 atoms): 32 to 723 s each on 16 vCPUs (AMD EPYC, Intel Xeon).", "r²SCAN+rVV10 levels of a slab (115 atoms): 111 s on 16 vCPUs (AMD EPYC)."]}